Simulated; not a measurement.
{"formula": "Sr4Zn", "space_group": "I4/m", "property": "electric field gradients and quadrupole couplings", "method": {"name": "r²SCAN", "program": "dft", "known_error": "In our tests on 74 crystals, 83 quadrupole couplings of various elements lay typically 10% from the measured ones, and within 25% four times in five, though small ones can be far off."}, "caution": "Some of these results are doubtful; see the notes after them.", "structure": {"cell": {"a": 10.494, "c": 4.056}, "sites": [["Sr", "8h", 0.2469, 0.4361, 0], ["Zn", "2a", 0, 0, 0]], "relaxed_in": "r²SCAN", "starting_structure": "a calculated one from the Alexandria database"}, "values": {"sites": null}, "ground_state": {"method": "r²SCAN", "program": "dft", "energy_above_hull_meV_per_atom": 32, "magnetic_order": "none"}, "notes_on_the_results": {"notes": ["The gradients are for atoms at rest. Vzz is the tensor's principal value of largest size, in 10²¹ V/m², and η its asymmetry. C_Q is the size of eQVzz/h, for ⁶⁷Zn, which has spin 5/2 and Q = +122 mb (Stone, IAEA, INDC(NDS)-0833, 2021). None is given as a value, since a gradient at Zn didn't settle.", "The gradient at Zn didn't settle, since its Vzz of about −0.04 changes by 0.04 on a coarser mesh of k-points.", "Vzz at other sites: Sr −2.02 (with η = 0.90, so of unsure sign).", "At another element's site that isn't called unsure, a coarser mesh of k-points may change the gradient by up to a quarter, or by 0.04 × 10²¹ V/m² where it is small.", "The remaining notes are on the crystal's structure and ground state.", "Another structure of this formula, one from Alexandria in space group I4/mmm, lies 14 meV per atom below the crystal."]}, "run_times": {"this_property": ["r²SCAN single point with electric field gradients, 2 runs (5 atoms): 7 s (1,029 k-points) and 12 s (2,187 k-points) on 16 vCPUs (Intel Xeon)."]}}